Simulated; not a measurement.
{"formula": "Sr3CoNb2O9", "space_group": "C2/m", "property": "magnetic ordering temperature, exchange couplings and magnons", "method": {"name": "r²SCAN+U (U = 2.3 eV on Co) fit to collinear orders' energies, with a classical Monte Carlo", "program": "The DFT code and UppASD 6.0.2", "known_error": "On oxides and fluorides with a U it was mostly too low, and came within a quarter of the measured ordering temperature for 7 of 9 in our first test but only 1 of 11 in a second, where it gave 0.1 to 2 times the measured one, and it was far too high for a ferromagnetic iodide."}, "notes": ["These values belong to the calculated collinear order, which may well not be the real one, and another order would have others.", "The couplings are from the energies of collinear orders, with the relaxed crystal held. 17 runs were made, in cells of up to 60 atoms. The k-meshes have 12 to 24 points.", "The Curie–Weiss temperature is much rougher than an ordering temperature, and can have the wrong sign where couplings compete.", "With the same couplings, quantum spins S would have mean-field and Curie–Weiss temperatures (S + 1)/S times as large as these classical ones.", "With a U the couplings and magnons may still be too strong. Classical spins order too low, which can hide that in the temperature.", "The remaining notes are on the crystal's structure and ground state.", "In our tests on oxides, the gap in r²SCAN with a U missed measured ones by 0.5 eV on average, and was about as often too wide as too narrow.", "r²SCAN+U can choose the wrong magnetic order, or give one to a crystal that really has none.", "With a U, an order of the d orbitals can distort a crystal far more than it really does."], "caution": "Some of these results are doubtful; see the notes after them.", "structure": {"cell": {"a": 9.822, "b": 5.665, "c": 6.966, "beta": 90.09}, "sites": [["Sr", "2a", 0, 0, 0], ["Sr", "4i", 0.3358, 0, 0.3347], ["Co", "2c", 0, 0, 0.5], ["Nb", "4i", 0.3326, 0, 0.8207], ["O", "2b", 0, 0.5, 0], ["O", "4e", 0.25, 0.25, 0], ["O", "4i", 0.1679, 0, 0.6758], ["O", "8j", 0.0854, 0.2553, 0.328]], "relaxed_in": "r²SCAN+U (U = 2.3 eV on Co)", "starting_structure": "a calculated one from the Alexandria database"}, "values": {"neel_temperature_K": null}, "ground_state": {"method": "r²SCAN+U", "program": "dft", "energy_above_hull_meV_per_atom": 0, "magnetic_order": "antiferromagnetic"}, "notes_on_the_results": {"notes": ["The fit is too poor for any of the figures below to be given as a value. Such a misfit comes from couplings of more than two spins, from orbitals that are filled differently in different orders, or from longer couplings than could be fitted.", "They are fitted to E = −Σ J e·e over pairs of unit vectors, so a positive J favours parallel spins. There are 7 couplings, out to 9.0 Å, which take in those of longer bonds. Of the couplings, 2 are too small to tell from none, and taken as none. The fit has no separate term for 3 bonds within that reach, the shortest at 8.98 Å, so their couplings are either missing or taken in by others. The fit misses the energies by 0.18 meV per spin, where those energies span 1.8 meV per spin. The spins are Co 3.0 μB, by the orders' net moments.", "The chief couplings in meV, each with the first atom's number of such neighbours and how their spins lie: Co–Co −0.29 (2 at 5.67 Å, opposed), −0.24 (2 at 5.67 Å, opposed), −0.20 (2 at 5.67 Å, parallel), −0.15 (2 at 8.98 Å, opposed), −0.14 (2 at 8.98 Å, opposed).", "All of one atom's couplings add up to: Co +1.22 meV. In such a sum each counts as positive where it favours this order. In the model, parallel spins lie 1.6 meV per spin above this order, with the structure held.", "Cooled in UppASD, the model ends in a spiral or canted state, 0.05 meV per spin below this order. That gain is 7.9% of the cooled state's energy. In that state the Co–Co pairs at 5.67 Å that are parallel in this order have a mean cosine of −0.14, and the Co–Co pairs at 5.67 Å that are opposed in this order have a mean cosine of −0.65. The gain is under twice what the fit misses its own energies by, so it doesn't show which state is really lower.", "In a classical Monte Carlo (UppASD) the cooled state orders at 3.3 K, against 5.1 K in mean field. That state isn't the collinear order that was calculated. The order's stiffness depends on distant couplings, which stand in for all longer ones, so the Monte Carlo's figure is rough. The Curie–Weiss temperature is −7.9 K for these classical spins.", "The remaining notes are on the crystal's structure and ground state.", "The crystal's structure is within 0.1 Å of space group P-3m1.", "The crystal's relaxation began in space group P-3m1 with 15 atoms in the primitive cell, and didn't keep that symmetry."]}, "run_times": {"this_property": ["r²SCAN+U single point, 17 runs (spin-polarised): from 15 s (30 atoms, 24 k-points) to 55 s (60 atoms, 16 k-points) on 16 vCPUs, summing to 9.6 min.", "UppASD, classical Heisenberg Monte Carlo temperature scan with the model's ground state (2 spins and 10 couplings per cell, supercells of some thousands of spins): 36 s on 16 vCPUs (AMD EPYC).", "Together these used 2.7 vCPU-hours."]}}